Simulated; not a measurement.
{"formula": "Cs10O3Br4", "space_group": "I4/mmm", "property": "band gap", "method": {"name": "HSE06, without phonons or spin–orbit coupling, but for the values that name the coupling", "program": "dft", "known_error": "In our tests on 150 semiconductors to which it gave 1 to 4 eV, HSE06 missed the measured gap by 0.3 eV on average, and was up to about 1 eV too narrow in ionic ones."}, "values": {"band_gap_eV": 1.72, "gap_type": "direct", "valence_top_at": "Γ", "conduction_bottom_at": "Γ", "least_direct_gap_eV": 1.72, "band_gap_with_spin_orbit_eV": 1.72}, "structure": {"cell": {"a": 5.689, "c": 40.474}, "sites": [["Cs", "4c", 0, 0.5, 0], ["Cs", "4e", 0, 0, 0.0701], ["Cs", "4e", 0, 0, 0.2101], ["Cs", "8g", 0, 0.5, 0.137], ["O", "2a", 0, 0, 0], ["O", "4e", 0, 0, 0.1441], ["Br", "4e", 0, 0, 0.3033], ["Br", "4e", 0, 0, 0.4333]], "relaxed_in": "r²SCAN+rVV10", "starting_structure": "a calculated one from the Alexandria database"}, "ground_state": {"method": "r²SCAN+rVV10", "program": "dft", "energy_above_hull_meV_per_atom": 62, "band_gap_eV": 0.89, "magnetic_order": "none"}, "notes_on_the_results": {"notes": ["Spin–orbit coupling doesn't change the gap in r²SCAN on this structure, and so is taken not to change HSE06's."]}, "run_times": {"this_property": ["HSE06 single point with band energies (17 atoms, 25 k-points, bands at 4 k-points): 35 s on 32 vCPUs (Intel Xeon).", "r²SCAN single point, 2 runs (17 atoms): 16 s (25 k-points) and 36 s (81 k-points) on 4 vCPUs (Intel Xeon).", "r²SCAN single point with band energies (17 atoms, 25 k-points, bands at 34 k-points): 12 s on 16 vCPUs (Intel Xeon).", "r²SCAN single point with band energies, 3 runs (17 atoms, 25 k-points): from 22 s (bands at 4 k-points) to 32 s (bands at 8 k-points) on 4 vCPUs (Intel Xeon), summing to 81 s.", "r²SCAN+SOC single point with band energies (17 atoms, 25 k-points, with a search for the band edges over many further k-points): 19 s on 16 vCPUs (Intel Xeon).", "Together these used 36 vCPU-minutes.", "Of these, the runs added for a study of the band edges with spin–orbit coupling (methods run: r²SCAN, r²SCAN+SOC) used 17 vCPU-minutes.", "A calculation may also rest on runs that weren't added for it."]}}